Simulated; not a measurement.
{"formula": "LiYbO2", "space_group": "I4_1/amd", "property": "magnetic ordering temperature, exchange couplings and magnons", "method": {"name": "r²SCAN linear response, with a classical Monte Carlo", "program": "The DFT code and UppASD 6.0.2", "known_error": "Our tests had too few crystals with such spins to give its error."}, "notes": ["These values belong to the calculated collinear order, which may well not be the real one, and another order would have others.", "The spins are turned slightly, with all the electrons free to relax, and the energy is mapped on E = −Σ J e·e over pairs of unit vectors, so a positive J favours parallel spins.", "The response is on a k-mesh of 72 points, with 332 empty bands and a smearing of 0.05 eV.", "The Curie–Weiss temperature is much rougher than an ordering temperature, and can have the wrong sign where couplings compete.", "With the same couplings, quantum spins S would have mean-field and Curie–Weiss temperatures (S + 1)/S times as large as these classical ones.", "The remaining notes are on the crystal's structure and ground state.", "A real form can lie above another if it is made at high pressure or temperature. DFT can also misrank two forms, as r²SCAN puts rutile above anatase, and hcp Co above bcc.", "r²SCAN binds trivalent Yb too weakly, by about 0.6 eV for each Yb atom beyond its usual error, and divalent YbCl₂ by 0.4, in our tests against measurement. It also puts Yb's filled 4f levels too high, which narrows the gap of a compound of divalent Yb or closes it.", "The ground state's two gaps alone don't show whether spin–orbit coupling has inverted the bands.", "Beside the open 4f shell of trivalent Ce, Eu or Yb, the gap in r²SCAN usually opens at the 4f levels, and was 4 to 8 times too narrow in our tests on five oxides.", "With spin–orbit coupling a gap in r²SCAN is usually too narrow, unless the bands are inverted, so it needn't be nearer the real one than the gap without.", "r²SCAN can choose the wrong magnetic order, or give one to a crystal that really has none."], "caution": "Some of these results are doubtful; see the notes after them.", "structure": {"origin_choice": 2, "cell": {"a": 4.371, "c": 10.03}, "sites": [["Li", "4a", 0, 0.75, 0.125], ["Yb", "4b", 0, 0.25, 0.375], ["O", "8e", 0, 0.25, 0.1498]], "relaxed_in": "r²SCAN", "starting_structure": "a calculated one from the Materials Project"}, "values": {"curie_temperature_K": null}, "measured": ["The measured magnetic order is antiferromagnetic, helical, with k = (0.384, ±0.384, 0), at 0.27 K, by neutron diffraction, on a polycrystal (Bordelon et al., arXiv:2009.04043, 2020).", "The measured Néel temperature is 1.13 K, the onset of partly disordered order, from the heat capacity, on a polycrystal (Bordelon et al., arXiv:2009.04043, 2020).", "A real order can be non-collinear, or repeat over a longer distance than any of the few arrangements that are calculated."], "ground_state": {"method": "r²SCAN", "program": "dft", "energy_above_hull_meV_per_atom": 14, "magnetic_order": "ferromagnetic", "kind_of_order_is_decided_in_this_method": false}, "notes_on_the_results": {"notes": ["Because of the f moments of Yb, none of the figures below is given as a value.", "In this calculation it is an insulator. That is judged on a k-mesh, between whose points so narrow a gap may close. Its spins are Yb 1.00 μB, with what they induce around them. Spin–orbit coupling is left out, and the functional describes the f moments of Yb badly, so what follows may be far from the truth.", "The chief couplings in meV, each with the first atom's number of such neighbours: Yb–Yb −0.94 (1 at 3.33 Å), +0.68 (2 at 3.33 Å), −0.40 (1 at 3.33 Å), +0.56 (2 at 4.37 Å), −0.04 (2 at 4.37 Å), −0.11 (1 at 7.02 Å), +0.01 (3 at 7.02 Å).", "All of one atom's couplings add up to: Yb +1.07 meV. The model fades them out between 7 and 14 Å, and each sum is of the faded ones, though the chief couplings are given whole. Pairs that the crystal's symmetry relates have different couplings in this order, which no Heisenberg model on a rigid lattice would give. The couplings are therefore averaged, and then add up to: Yb +1.07 meV.", "Cooled in UppASD, the model ends in another collinear order, 0.02 meV per spin below this order. That gain is 4.0% of the cooled state's energy. In that state the Yb–Yb pairs at 5.49 Å that are parallel in this order have a mean cosine of −1.00, and the Yb–Yb pairs at 7.02 Å that are parallel in this order have a mean cosine of −1.00. That is for the averaged couplings. With those that were calculated, a small turn lowers this order's energy markedly, so a canted state or another order may lie lower.", "In a classical Monte Carlo (UppASD) the cooled state orders at 2.7 K, against 4.3 K in mean field. That state isn't the collinear order that was calculated. Couplings from small turns may not hold so far from the calculated order, so they suggest only that turning some spins would lower it. The Curie–Weiss temperature is +4.1 K.", "In our tests this response put near neighbours' couplings up to about 4 meV too far in favour of the order that it started from. With couplings as weak as these, that can decide whether the order is stable, and raise its temperature and its magnons' energies and speeds.", "The remaining notes are on the crystal's structure and ground state.", "The crystal lies 14 meV per atom above another structure of this formula, one built by analogy with a form of LiDyO₂, in space group Pnma.", "The magnetic order is undecided, since no other order was obtained on this structure.", "A distortion to a lower symmetry strains the crystal by up to 0.3% and shifts atoms by up to 0.06 Å, which is averaged out in the structure that is given."]}, "run_times": {"this_property": ["r²SCAN single point (32 atoms, 48 k-points, spin-polarised, light settings): 80 s on 16 vCPUs (AMD EPYC).", "r²SCAN single point with exchange couplings (32 atoms, 72 k-points, spin-polarised): 25 min on 16 vCPUs (AMD EPYC).", "UppASD, classical Heisenberg Monte Carlo temperature scan with the model's ground state (8 spins and 1,032 couplings per cell, supercells of some thousands of spins): 27 s on 16 vCPUs (AMD EPYC).", "Together these used 7.3 vCPU-hours."]}}